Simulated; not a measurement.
{"formula": "NbSi2", "space_group": "P6_222", "property": "dilute substitutional solute", "of": {"solute": "Ni"}, "method": {"name": "r²SCAN supercell, relaxed in a fixed cell and corrected for its strain", "program": "dft", "known_error": "In pure non-magnetic metals, plain r²SCAN missed 22 measured heats of solution by 0.13 eV on average and up to 0.5, 32 changes of volume by 0.6 Å³ and up to 3.8, with transition metals' the worst, and 18 bindings with a vacancy by 0.07 eV and up to 0.2, and all three heats at saturation were 0.3 to 0.7 eV too high; no compound was checked."}, "notes": ["One atom of Ni took the place of one of Si or Nb in a supercell of 72 atoms that repeats every 9.6 Å, and the atoms were relaxed in the fixed cell. Each of two unlike sites was calculated."], "structure": {"cell": {"a": 4.796, "c": 6.579}, "sites": [["Nb", "3c", 0.5, 0, 0], ["Si", "6i", 0.1584, 0.3168, 0]], "relaxed_in": "r²SCAN", "starting_structure": "a measured one from the Crystallography Open Database"}, "values": {"replaces": "Si", "heat_of_solution_from_its_element_eV": 0.75, "chemical_potential_of_the_replaced_atom_for_that_heat_from_its_element_eV": -0.3, "heat_of_solution_at_saturation_eV": 1.8, "change_of_volume_Å3_per_solute_atom": 0.1}, "ground_state": {"method": "r²SCAN", "program": "dft", "energy_above_hull_meV_per_atom": 0, "magnetic_order": "none"}, "notes_on_the_results": {"notes": ["Its heat of solution on Si is 0.75 eV, counted from ferromagnetic fcc Ni (space group Fm-3m). That is for the growth of the host that favours the solute most, with a chemical potential, counted from the element at 0 K, of −0.30 eV for Si, in equilibrium with solid Nb₅Si₃ from the Materials Project. The heat would be 1.09 eV on Nb, in the growth that favours each. So those differences needn't be site preferences. The Ni prefers the site of Si to that of Nb by 0.95 eV where the host is grown poorest in Si, and the site of Si to that of Nb by 0.03 eV where it is poorest in Nb. At saturation the heat on Si is 1.80 eV, with chemical potentials, counted from the elements at 0 K, of −0.88 eV for Ni and −0.13 eV for Si, in equilibrium with solid Nb₄Ni₄Si₇ from the Materials Project and solid Nb₂NiSi₂ from Alexandria. That heat depends on how stable solid Nb₂NiSi₂ really is, for which only a predicted structure was used. The higher the heat at saturation, the less dissolves.", "With the Ni on Si, relaxing moves the nearest atoms: 5 Si by 0.14 Å inwards on average; 5 Nb by 0.04 Å outwards on average. The Ni ends 0.04 Å off the site, and as nearest neighbours has 5 Si at 2.45 to 2.66 Å and 5 Nb at 2.66 to 2.84 Å. By the cell's stress and the host's bulk modulus, each atom of Ni would hardly change the crystal's volume, by 0.1 Å³. The Ni has next to no moment.", "On Nb the Ni would change the volume by −5.5 Å³, and has 10 Si at 2.56 to 2.89 Å.", "No site between the atoms was calculated. Each cell was relaxed again after the Ni had been pushed 0.3 Å off its place, so that no symmetry could hold it. That gained no more than 0.02 eV. A lower form may still have been missed. Zero-point motion and the entropy of vibrations are left out."]}, "run_times": {"this_property": ["Choice of a supercell: 3 s on 16 vCPUs (AMD EPYC).", "r²SCAN single point, 3 runs (9 atoms, 1,440 k-points): 15 to 34 s each on 4 vCPUs, summing to 69 s.", "r²SCAN single point, 4 runs (72 atoms): from 62 s (18 k-points, spin-polarised) to 1.8 min (180 k-points) on 16 vCPUs (AMD EPYC), summing to 5.8 min.", "r²SCAN relaxation in a fixed cell, 10 runs (72 atoms, 18 k-points): from 30 s (4 steps) to 2.1 min (spin-polarised, 6 steps) on 16 vCPUs, summing to 12 min.", "Together these used 4.9 vCPU-hours.", "Its runs, timed or not, include those on the perfect crystal, but not any shared ones behind its elements' energies and its competing phases."]}}